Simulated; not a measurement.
{"defect": "interstitial H", "place": "0.5 Å into the Si from interface 1, Si(001) under Si₂N₂O", "stack": "Si₂N₂O on Si(001)", "series": ["interstitial H in a stack of Si₂N₂O on Si(001), by its depth at interface 1, Si(001) under Si₂N₂O"], "model": "The clean cell has 244 atoms and is 11.5 × 11.5 Å in the plane. It repeats 18 Å of Si and 10 Å of amorphous Si₂N₂O, with no vacuum. In the plane the Si has r²SCAN's lattice constant (a = 5.444 Å). The film is one small, fully bonded network of about 2.9 g/cm³, which stands in for the glass. The channel's atoms with one, two and three bonds to O or N number 2, 6 and 1 at interface 1, and 2, 6 and 1 at interface 2. The cell is one of 48 networks that were annealed by switching bonds under a model of springs, with eight H atoms on chosen sorts of site. The learned potential PET-MAD relaxed the lowest, and r²SCAN chose among eight for a low energy, a clean gap, a small field in the channel and a usual density. The first choice broke bonds as it aged, and this is a later one. The cell was aged until 47 anneals and pushes with PET-MAD proposed nothing that r²SCAN put 0.01 eV lower. r²SCAN then relaxed its atoms and its period. A real interface has many local structures, and this is only one.", "method": "Plane-wave PAW DFT in our DFT code, with waves that fade out about a cutoff of 510 eV and end at 561, the one k-point (¼, ¼, ¼) and 0.01 eV of Gaussian smearing. The meta-GGA r²SCAN and the screened hybrid HSE06 each relaxed all the atoms, at a fixed lattice. The learned potential PET-MAD, which knows no charge, relaxed 82 starts near this site and proposed 32 forms. Rough neutral single points, and then the relaxed states' orbitals, suggested which charges could be stable with the Fermi level between about -1.5 and 2.7 eV on HSE06's scale below. No charge past ±4 was tried, nor past ±2 in a cell that differs from the clean one only by an O atom or an added H. r²SCAN relaxed the likeliest forms, and some that were built by rule, with the charge +1, 0 or −1. In each charge that it held, it also relaxed any new form among the lowest two that another learned potential found from those forms and 32 or more distortions. That search had two rounds, whose starts and forms are counted together, repeats included. The second had more and other distortions, and handed up to twice as many forms to r²SCAN. HSE06 relaxed the lowest of them and further starts, with the charge +1, 0 or −1. Each charge's lowest state was then solved again, in every functional, with a free spin and a search for lower electronic states. A charge counts only if it stays at the defect. Its periodic images are removed by this study's own solution of Komsa and Pasquarello's model, with a Gaussian charge and a fitted dipole between layers of calculated permittivity, lined up at the far atoms. As a check, HSE06 relaxed each state again in a cell of twice the area, without that search. A layer's band edges are calculated apart, in the same functional on a k-mesh, and lined up by the potential at its inner atoms. They are the bulk material's, and lack a thin layer's confinement, though a monolayer's are those of the lone sheet. A crystal's have r²SCAN's shift from spin–orbit coupling, which nothing else has, and a glass's lie in the tails of its bands. No energy has vibrations or temperature.", "known_errors": "Against 10 measured levels of dangling bonds at Si and SiC under SiO₂, HSE06 was 0.58 eV off on average (28% of the gap). That failed our check, as it did no better between like cases than predicting no change. On Si its +1/0 levels were on average 0.31 eV too low (28%), and its 0/−1 levels 0.13 eV too high (12%). On SiC those of a C adatom over a second-layer C, which may not be the measured centre, were 2.01 eV too high (62%). Against 46 measured levels of main-group defects in bulk crystals, placed in the middle of such stacks' channels, HSE06 gave a value for 43, and was 0.13 eV off on average (7% of the gap). That missed our marks, but beat predicting no change between like cases. Against 24 measured levels of transition metals placed likewise, HSE06 was 0.18 eV off on average (13% of the gap). That passed our check. Against 9 measured levels in insulators, which are less surely assigned, HSE06 gave a value for 7, and was 0.54 eV off on average (8% of the insulator's calculated gap), mostly too low. That missed our marks, but beat predicting no change between like cases. Against 36 measured valence offsets at insulators, HSE06 was 0.73 eV off on average (36% of their size), mostly too low. That missed our marks, but beat predicting no change between like cases. HSE06's isotropic hyperfine couplings were a median of 22% from 9 measured ones. That missed our marks, but beat predicting no change between like cases. A 4×4 k-mesh moved r²SCAN's formation energies of seven defects by up to 0.03 eV (about 1%) in a stack on Si that is 12 Å wide, and a Si vacancy's by 0.18 eV (about 5%) in one of 11 Å. The search for forms had one round unless the method says two, and it can miss a lower one, above all in a glass. After one round, a harder search put some charge over 0.1 eV lower in r²SCAN in 18 of 70 random defects, by 0.55 eV on average (19% of those formation energies) and up to 1.3. After two, a third round did so in 8 of 50 others, by 0.47 eV on average (23% of those formation energies) and up to 1.0. A state with fewer than two unpaired electrons had our DFT code's light search for lower electronic states, and its standard one lowered none of 180 such states. In 139 defects, VASP's r²SCAN levels on the same structures differed by 0.02 eV on average (0.8% of the first layer's HSE06 gap).", "notes": ["In HSE06 these atoms have left their sites in the clean stack, by up to 1.5 Å: in charge +1, Si113. The energies and levels of such a charge include that rearrangement.", "A cell of twice the area moves HSE06's energy of charge −1 by -0.18 eV, so the values aren't converged to better than that."], "conventions": "Edges, levels and orbitals count from each functional's own valence edge of Si, where that layer comes nearest to the defect. A formation energy has the Fermi level there, and exchanges atoms with H₂ molecules. Atoms keep their numbers in the clean stack. The near atoms' places count from the defect's centre, with z across the layers. Each is at its periodic image nearest that, so a bond may cross the cell's edge. An IAO charge is an atom's charge in our DFT code's intrinsic atomic orbitals. A distortion includes any shift of whole layers against each other, which so small a cell can exaggerate.", "band_edges_eV": {"HSE06": {"Si": {"valence": 0.0, "conduction": 1.13}, "amorphous Si₂N₂O": {"valence": -1.5, "conduction": 3.51}}, "HISS": {"Si": {"valence": 0.0, "conduction": 1.41}, "amorphous Si₂N₂O": {"valence": -1.8, "conduction": 4.09}}, "TASK": {"Si": {"valence": 0.0, "conduction": 1.0}, "amorphous Si₂N₂O": {"valence": -1.39, "conduction": 3.9}}, "r²SCAN": {"Si": {"valence": 0.0, "conduction": 0.76}, "amorphous Si₂N₂O": {"valence": -1.14, "conduction": 2.93}}, "G₀W₀ from HSE06, in the bulk crystal, on HSE06's scale, with no like correction to the defect's levels": {"known_error": "G₀W₀'s edges aren't shown to be better than the hybrids'. It has no vertex terms or vibrations, its gap of Si is 1.41 eV, or 26% over the 1.12 measured at room temperature, and a start from r²SCAN made seven crystals' gaps 6 to 15% narrower.", "Si": {"valence": -0.55, "conduction": 0.86}}}, "lowest held charges as the Fermi level rises through the gap of Si": {"HSE06": ["+1", "−1"], "HISS": ["+1", "−1"], "TASK": ["+1", "−1"], "r²SCAN": ["+1", "−1"]}, "charge_transition_levels": [{"charges": "+1/0", "eV": {"HSE06": 1.05, "HISS": 1.26, "TASK": 0.71, "r²SCAN": 0.63}, "against Si": {"in the gap": ["HSE06", "HISS", "TASK", "r²SCAN"]}, "in_HSE06": {"both_charges_can_be_the_lowest": false, "mass_weighted_distortion_angstrom_root_u": 10.3, "note": "The two charges differ in their bonds, so the distortion and any relaxation energy include that rebonding, which may have a barrier.", "from the edges of Si, eV": {"over_valence": 1.05, "under_conduction": 0.08}, "from the edges of amorphous Si₂N₂O, eV": {"over_valence": 2.55, "under_conduction": 2.46}, "at the fixed atoms of charge 0": {"vertical_level_eV": 0.42, "relaxation_energy_eV": 0.63}, "eV in a cell of twice the area": 0.89}}, {"charges": "+1/−1", "eV": {"HSE06": 0.77, "HISS": 0.98, "TASK": 0.43, "r²SCAN": 0.45}, "against Si": {"in the gap": ["HSE06", "HISS", "TASK", "r²SCAN"]}, "in_HSE06": {"both_charges_can_be_the_lowest": true, "mass_weighted_distortion_angstrom_root_u": 12.0, "note": "The two charges differ in their bonds, so the distortion and any relaxation energy include that rebonding, which may have a barrier.", "from the edges of Si, eV": {"over_valence": 0.77, "under_conduction": 0.36}, "from the edges of amorphous Si₂N₂O, eV": {"over_valence": 2.27, "under_conduction": 2.74}, "eV in a cell of twice the area": 0.62}}, {"charges": "0/−1", "eV": {"HSE06": 0.48, "HISS": 0.71, "TASK": 0.16, "r²SCAN": 0.27}, "against Si": {"in the gap": ["HSE06", "HISS", "TASK", "r²SCAN"]}, "in_HSE06": {"both_charges_can_be_the_lowest": false, "mass_weighted_distortion_angstrom_root_u": 8.3, "note": "The two charges differ in their bonds, so the distortion and any relaxation energy include that rebonding, which may have a barrier.", "from the edges of Si, eV": {"over_valence": 0.48, "under_conduction": 0.64}, "from the edges of amorphous Si₂N₂O, eV": {"over_valence": 1.98, "under_conduction": 3.03}, "eV in a cell of twice the area": 0.35}}], "U = E(q+1) + E(q−1) − 2E(q), in eV, by q": {"0": {"HSE06": -0.57, "HISS": -0.55, "TASK": -0.56, "r²SCAN": -0.36}}, "charge_states": [{"charge": "+1", "formation_energy_eV": {"HSE06": -0.1, "HISS": -0.38, "r²SCAN": 0.25}, "in_HSE06": {"net_spin_moment_mu_B": 0, "atoms": [{"atom": "H245", "bonds_angstrom": {"Si111": 1.503}, "iao_charge": -0.16}, {"atom": "Si111", "bonds_angstrom": {"H245": 1.503, "O227": 1.65, "Si102": 2.318, "Si107": 2.398}, "bond_angles_degrees": [99.7, 103.9, 107.1, 107.8, 108.4, 127.4], "iao_charge": 0.7, "iao_charge_in_the_clean_stack": 0.59}, {"atom": "Si113", "bonds_angstrom": {"N123": 1.774, "Si213": 2.29, "Si108": 2.325, "Si104": 2.436}, "bond_angles_degrees": [93.4, 106.0, 110.3, 113.8, 114.3, 117.5], "iao_charge": 0.42, "iao_charge_in_the_clean_stack": -0.08}, {"atom": "N123", "bonds_angstrom": {"Si184": 1.751, "Si113": 1.774, "Si114": 1.797}, "bond_angles_degrees": [88.2, 128.6, 142.8], "iao_charge": -1.05, "iao_charge_in_the_clean_stack": -1.08}, {"atom": "Si213", "bonds_angstrom": {"N159": 1.721, "N165": 1.722, "O221": 1.814, "Si113": 2.29}, "bond_angles_degrees": [86.4, 90.1, 103.8, 111.6, 116.0, 147.6], "iao_charge": 1.11, "iao_charge_in_the_clean_stack": 1.15}], "new_bonds_angstrom": {"Si111–H245": 1.5, "Si113–N123": 1.77, "Si213–O221": 1.81}, "broken_bonds_angstrom": {"Si111–Si113": 4.29, "N123–Si213": 2.98}, "largest_move_of_a_host_atom_angstrom": {"within 5 Å": 1.53, "beyond": 0.35}, "included_correction_for_periodic_images_eV": 0.07, "near_atoms_angstrom": {"H245": [-0.04, 0.01, -0.11], "Si111": [-0.11, -1.43, -0.53], "Si213": [0.63, 1.71, 1.34], "O221": [1.03, 0.13, 2.14], "O227": [-0.44, -2.31, 0.83], "N159": [-0.93, 1.54, 2.04], "Si113": [0.24, 2.84, -0.61], "Si107": [1.86, -1.55, -1.9], "Si102": [-1.97, -1.52, -1.91], "Si207": [2.62, -0.52, 1.81], "N156": [3.34, 0.26, 0.39], "Si188": [-0.34, 0.52, 3.32], "Si104": [-1.89, 2.3, -1.65], "N173": [2.52, -2.2, 1.44], "Si108": [1.99, 2.29, -2.03], "Si94": [-1.87, 0.47, -3.17], "N134": [-3.8, 0.06, 0.37], "N165": [1.81, 2.51, 2.32], "N123": [0.4, 4.43, 0.16], "Si114": [0.22, -5.49, -0.58], "Si184": [0.89, 5.22, 1.65]}}, "change of HSE06's formation energy in a cell of twice the area, eV": 0.12, "higher_forms_without_the_electronic_search": {"HSE06": [{"eV_higher": 0.16, "net_spin_moment_mu_B": 0, "new_bonds_angstrom": {"Si111–H245": 1.71, "Si113–H245": 1.65}, "broken_bonds_angstrom": {"Si111–Si113": 3.27}}], "r²SCAN": [{"eV_higher": 0.08, "net_spin_moment_mu_B": 0, "new_bonds_angstrom": {"N134–H245": 1.03}}, {"eV_higher": 0.26, "net_spin_moment_mu_B": 0, "new_bonds_angstrom": {"N159–H245": 1.03}}, {"eV_higher": 0.78, "net_spin_moment_mu_B": 0, "new_bonds_angstrom": {"O227–H245": 0.98}}]}}, {"charge": "0", "formation_energy_eV": {"HSE06": 0.95, "HISS": 0.88, "r²SCAN": 0.88}, "in_HSE06": {"net_spin_moment_mu_B": 1, "atoms": [{"atom": "H245", "bonds_angstrom": {"Si111": 1.518}, "iao_charge": -0.12}, {"atom": "Si113", "bonds_angstrom": {"Si108": 2.264, "Si213": 2.277, "Si104": 2.332}, "bond_angles_degrees": [107.0, 110.6, 123.8], "iao_charge": -0.06, "iao_charge_in_the_clean_stack": -0.08}, {"atom": "Si111", "bonds_angstrom": {"H245": 1.518, "O227": 1.642, "Si102": 2.328, "Si107": 2.409}, "bond_angles_degrees": [100.7, 104.3, 105.9, 107.7, 107.7, 129.2], "iao_charge": 0.69, "iao_charge_in_the_clean_stack": 0.59}], "new_bonds_angstrom": {"Si111–H245": 1.52}, "broken_bonds_angstrom": {"Si111–Si113": 3.21}, "largest_move_of_a_host_atom_angstrom": {"within 5 Å": 0.48, "beyond": 0.14}, "hirshfeld_spins": {"Si113": 0.38, "Si111": 0.11}, "hyperfine_couplings_MHz": [{"atom": "Si113", "isotope": "Si-29", "isotropic": -305.8, "principal_values": [-414.2, -252.6, -250.6]}, {"atom": "Si111", "isotope": "Si-29", "isotropic": -249.7, "principal_values": [-268.6, -241.3, -239.0]}, {"atom": "H245", "isotope": "H-1", "isotropic": 14.5, "principal_values": [0.2, 2.0, 41.4]}, {"atom": "Si99", "isotope": "Si-29", "isotropic": -34.3, "principal_values": [-40.7, -31.7, -30.4]}], "localised_orbitals": [{"eV": 0.48, "spin": "up", "filling": 1.0, "share_on_the_near_atoms": 0.67, "largest_shares": {"Si113": 0.3, "H245": 0.12, "Si111": 0.05, "Si108": 0.05}}], "included_correction_for_periodic_images_eV": 0.0, "near_atoms_angstrom": {"H245": [0.0, 0.0, 0.0], "Si111": [-0.12, -1.43, -0.5], "Si113": [0.14, 1.74, -0.96], "O227": [-0.54, -2.33, 0.8], "O221": [1.09, 0.02, 2.32], "N159": [-0.87, 1.81, 1.93], "Si213": [0.41, 2.7, 1.09], "Si107": [1.85, -1.58, -1.89], "Si102": [-1.97, -1.54, -1.9], "Si188": [-0.23, 0.64, 3.12], "Si207": [2.57, -0.5, 1.84], "N156": [3.35, 0.25, 0.41], "Si104": [-2.0, 2.17, -1.78], "N173": [2.52, -2.19, 1.45], "Si108": [2.04, 2.14, -2.13], "Si94": [-1.95, 0.37, -3.28], "N134": [-3.82, 0.08, 0.36]}}, "change of HSE06's formation energy in a cell of twice the area, eV": -0.04, "higher_forms_without_the_electronic_search": {"r²SCAN": [{"eV_higher": 0.1, "net_spin_moment_mu_B": 1, "new_bonds_angstrom": {"Si113–H245": 1.5}, "broken_bonds_angstrom": {"Si111–Si113": 3.82}}, {"eV_higher": 0.5, "net_spin_moment_mu_B": 1, "new_bonds_angstrom": {"N134–H245": 1.01}, "broken_bonds_angstrom": {"Si110–N134": 2.85}}, {"eV_higher": 0.62, "net_spin_moment_mu_B": 1, "new_bonds_angstrom": {"N134–H245": 1.02}, "broken_bonds_angstrom": {"Si112–N134": 2.94}}]}}, {"charge": "−1", "formation_energy_eV": {"HSE06": 1.43, "HISS": 1.59, "r²SCAN": 1.15}, "in_HSE06": {"net_spin_moment_mu_B": 0, "atoms": [{"atom": "H245", "bonds_angstrom": {"Si113": 1.493}, "iao_charge": -0.12}, {"atom": "Si111", "bonds_angstrom": {"O227": 1.678, "Si102": 2.343, "Si114": 2.369, "Si107": 2.403}, "bond_angles_degrees": [94.1, 102.6, 107.2, 108.3, 112.4, 130.8], "iao_charge": 0.54, "iao_charge_in_the_clean_stack": 0.59}, {"atom": "Si113", "bonds_angstrom": {"H245": 1.493, "Si213": 2.26, "Si108": 2.289, "Si104": 2.351}, "bond_angles_degrees": [102.7, 105.9, 106.7, 110.5, 114.1, 117.2], "iao_charge": 0.06, "iao_charge_in_the_clean_stack": -0.08}, {"atom": "Si114", "bonds_angstrom": {"N137": 1.751, "Si106": 2.319, "Si111": 2.369, "Si105": 2.381}, "bond_angles_degrees": [92.7, 99.4, 106.9, 111.2, 117.7, 124.9], "iao_charge": 0.44, "iao_charge_in_the_clean_stack": 0.82}, {"atom": "N123", "bonds_angstrom": {"Si184": 1.643, "Si213": 1.655}, "bond_angles_degrees": [115.5], "iao_charge": -1.2, "iao_charge_in_the_clean_stack": -1.08}], "new_bonds_angstrom": {"Si111–Si114": 2.37, "Si113–H245": 1.49}, "broken_bonds_angstrom": {"Si111–Si113": 3.9, "Si114–N123": 3.01}, "largest_move_of_a_host_atom_angstrom": {"within 5 Å": 1.12, "beyond": 0.22}, "included_correction_for_periodic_images_eV": 0.09, "near_atoms_angstrom": {"H245": [0.09, 0.12, -0.75], "Si113": [0.14, 1.61, -0.83], "O227": [-0.42, -2.17, 0.93], "Si111": [-0.05, -2.29, -0.71], "O221": [1.06, -0.05, 2.33], "N159": [-0.89, 1.76, 1.99], "Si213": [0.43, 2.63, 1.16], "Si107": [1.9, -1.59, -1.93], "Si102": [-1.95, -1.62, -1.9], "Si207": [2.55, -0.52, 1.85], "Si188": [-0.23, 0.6, 3.14], "N156": [3.35, 0.23, 0.41], "Si104": [-1.96, 2.15, -1.74], "Si108": [1.99, 2.13, -2.07], "N173": [2.54, -2.21, 1.46], "Si94": [-1.92, 0.34, -3.23], "N134": [-3.82, 0.07, 0.37], "N123": [0.28, 4.2, 0.66], "Si114": [0.2, -4.65, -0.65], "N137": [0.58, -4.65, 1.06], "Si184": [0.82, 5.34, 1.72], "Si105": [-1.9, -5.28, -1.58], "Si106": [2.11, -5.32, -1.77]}}, "change of HSE06's formation energy in a cell of twice the area, eV": -0.18, "higher_forms_without_the_electronic_search": {"r²SCAN": [{"eV_higher": 0.55, "net_spin_moment_mu_B": 0, "new_bonds_angstrom": {"Si111–H245": 1.51}}, {"eV_higher": 0.71, "net_spin_moment_mu_B": 0, "new_bonds_angstrom": {"Si188–H245": 1.5}}, {"eV_higher": 0.98, "net_spin_moment_mu_B": 0, "new_bonds_angstrom": {"Si110–H245": 1.48}}, {"eV_higher": 1.01, "net_spin_moment_mu_B": 0, "new_bonds_angstrom": {"N134–H245": 1.02}, "broken_bonds_angstrom": {"Si110–N134": 3.26}}, {"eV_higher": 1.05, "net_spin_moment_mu_B": 0, "new_bonds_angstrom": {"N134–H245": 1.02}, "broken_bonds_angstrom": {"Si112–N134": 3.45}}, {"eV_higher": 1.4, "net_spin_moment_mu_B": 0, "new_bonds_angstrom": {"Si113–H245": 1.6}}, {"eV_higher": 1.43, "net_spin_moment_mu_B": 0, "new_bonds_angstrom": {"Si104–H245": 1.69}}]}}], "agreement_of_the_functionals": {"formation_energies_of_one_sign": "2 of 3"}, "run_times": ["r²SCAN relaxation in our DFT code, 36 runs (244 to 245 atoms): 43 to 778 s each on 16 vCPUs (AMD EPYC, Intel Xeon, Intel Xeon 6975P-C).", "search of the defect's forms with the learned potential PET-MAD, 2 runs (245 atoms): 454 to 465 s each on 16 vCPUs (AMD EPYC).", "r²SCAN single point with a search for lower states in our DFT code, 5 runs (244 to 245 atoms): 87 to 268 s each on 16 vCPUs (AMD EPYC, Intel Xeon, Intel Xeon 6975P-C).", "r²SCAN rough single points on the proposed forms in our DFT code, 8 runs (245 atoms): 56 to 170 s each on 16 vCPUs (AMD EPYC, AMD EPYC 9755, Intel Xeon, Intel Xeon 6975P-C).", "relaxations with a learned potential, and not DFT, 6 runs (245 atoms): 6 to 15 s each on one shared H100.", "HSE06 relaxation in our DFT code, 5 runs (244 to 245 atoms): 251 to 902 s each on 16 vCPUs (AMD EPYC, Intel Xeon).", "HSE06 single point with a search for lower states in our DFT code, 5 runs (244 to 245 atoms): 364 to 1,427 s each on 32 vCPUs (AMD EPYC, Intel Xeon).", "HISS single point with a search for lower states in our DFT code, 4 runs (244 to 245 atoms): 365 to 778 s each on 32 vCPUs (AMD EPYC, Intel Xeon).", "TASK single point with a search for lower states in our DFT code, 4 runs (244 to 245 atoms): 93 to 284 s each on 16 vCPUs (AMD EPYC, Intel Xeon, Intel Xeon 6975P-C).", "HSE06 relaxation in our DFT code (488 atoms): 35 s on one H200.", "HSE06 relaxation in our DFT code, 2 runs (489 atoms): 642 to 744 s each on 32 vCPUs (AMD EPYC).", "HSE06 relaxation in our DFT code (489 atoms): 63 s on one H100."]}